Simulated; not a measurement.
{"formula": "InGaP2", "space_group": "R3m", "property": "point defect", "of": {"defect": "interstitial Ga"}, "method": {"name": "r²SCAN supercell at one k-point, searched from several starting structures in PBEsol, corrected for its size, and set against HSE06's band edges", "program": "VASP 6.6.1, with our DFT code for the band edges and the permittivity, and pydefect 0.10.1 for the correction", "known_error": "This sort of defect wasn't checked systematically, but donors' levels deeper than 0.1 eV were 0.4 eV from measured ones on average, and anion vacancies' 0.6 eV; formation energies were 0.5 eV off for Schottky and Frenkel pairs, nearly all in halides, and a like calculation of neutral oxygen vacancies was 0.8 eV off."}, "notes": ["Charges from +3 to +1 were calculated, in a supercell of 48 atoms whose images lie 10.6 Å apart. There, at one mean-value k-point, away from Γ, VASP relaxed eight defect structures with PBEsol, and then, with r²SCAN, the best at each charge that the defect held. A relaxation stops, often at its first step in the second functional, once it is predicted to gain under 4 meV more in the first or 8 meV in the second, and that gain is counted. One that runs out of steps may have up to 50 meV left. The size correction (after Kumagai and Oba) uses a static permittivity of 12.2 to 12.4 by axis."], "caution": "Some of these results are doubtful; see the notes after them.", "values": {"host_band_gap_eV": 1.49, "stable_charges": [3, 2, 1, 0], "further_charges_may_be_stable": true, "transition_levels": [{"charges": "+3/+2", "above_valence_band_eV": 0.4, "below_conduction_band_eV": 1.09}, {"charges": "+2/+1", "above_valence_band_eV": 0.58, "below_conduction_band_eV": 0.91}, {"charges": "+1/0", "above_valence_band_eV": 1.47, "below_conduction_band_eV": 0.01, "kind": "shallow donor"}], "formation_energy_with_fermi_level_at_valence_band_top_eV": {"+3": 1.26, "+2": 1.65, "+1": 2.23, "0": 3.71}, "formation_energy_with_fermi_level_in_mid_gap_eV": 2.98, "growth_for_these_energies": {"favours_the_defect": "most", "chemical_potentials_from_elements_at_0_K_eV": {"Ga": -0.3}, "in_equilibrium_with": ["the phases into which the crystal would decompose, in its place", "elemental In", "solid GaP from the Materials Project", "solid InP from the Materials Project"]}, "opposite_growth": {"chemical_potentials_from_elements_at_0_K_eV": {"Ga": -1.05}, "in_equilibrium_with": ["the phases into which the crystal would decompose, in its place", "elemental P", "solid GaP from the Materials Project"], "adds_to_formation_energy_eV": 0.75}, "unpaired_electrons": {"+3": 0, "+2": 1, "+1": 0}, "capture_of_a_carrier": {"charge_before": 2, "captures": "electron", "zero_phonon_line_eV": 0.91, "relaxation_energy_eV": 0.24, "mean_phonon_energy_meV": null, "huang_rhys_factor": null, "classical_barrier_to_nonradiative_capture_eV": null, "emission_peak_if_radiative_eV": 0.66, "emission_width_at_300_K_eV": 0.27}}, "structure": {"cell": {"a": 4.014, "c": 19.761}, "sites": [["In", "3a", 0, 0, 0], ["Ga", "3a", 0, 0, 0.4997], ["P", "3a", 0, 0, 0.1293], ["P", "3a", 0, 0, 0.6187]], "relaxed_in": "r²SCAN", "starting_structure": "a calculated one from the Materials Project"}, "ground_state": {"method": "r²SCAN", "program": "our DFT code", "energy_above_hull_meV_per_atom": 42, "magnetic_order": "none"}, "notes_on_the_results": {"notes": ["Aligned by the mean electrostatic potential, HSE06's valence-band top lies 0.25 eV below r²SCAN's, and its conduction-band bottom 0.17 eV above r²SCAN's, whose gap is 1.07 eV with the supercell's settings. Unless it is said below, a deep level stays put while those edges move, so its depth changes by that edge's shift.", "The level (+1/0) is shallow: no supercell had that charge, and a hydrogen-like model with a calculated band mass of 0.13 free-electron masses binds it by roughly 0.012 eV.", "At a charge of +3, it has 4 P at 2.36 to 2.40 Å. At a charge of +2, with one unpaired electron and 32% of the atoms' spin on one Ga, it has 4 P at 2.40 to 2.42 Å. At a charge of +1, it has 4 P at 2.56 to 2.60 Å, 3 Ga at 2.91 to 2.98 Å and 3 In at 2.95 to 3.00 Å.", "These energies put the crystal 42 meV per atom above its competing phases of other formulas, so it is taken as level with them, which narrows the chemical potentials' range or fixes them. From its element at 0 K, whatever else that would form, it costs 0.30 eV less.", "At a charge of +2 the defect can capture an electron from the conduction-band bottom, which frees 0.91 eV. The atoms then rearrange, by 47.3 amu^½ Å in mass-weighted distance, and give 0.24 eV to phonons, so the emission peaks at 0.66 eV. Of that relaxation, 0.03 eV is the correction for the cell's size, mostly for the ions' polarisation beyond it. The motion and its forces are only those within the cell. An atom moves by 1.5 Å or more, so that distance is too long if a like site lies nearer. By the forces that set off that motion, the phonons' mean energy is 16 meV, and so the Huang–Rhys factor is 15. That makes the band 0.15 eV wide at half its height in the cold, and 0.27 eV at 300 K. The two states' parabolas cross 0.45 eV up, which is the classical barrier to capture without light. Any error in HSE06's gap passes into these energies. One pair of parabolas doesn't describe so long a move, so the phonons' energy, the Huang–Rhys factor and the barrier can't be trusted. In our tests in GaN, this method's emission peaks were 0.15 to 0.9 eV too low.", "No run was made at a charge of 0, so a deeper state there isn't ruled out. No run was made at a negative charge, since the search stops where PBEsol shows no level of the defect's own for more electrons, so such a state isn't ruled out.", "The size correction reaches 1.6 eV, so the energy at a charge of +3 is less sure. The charge +2 is stable by only 0.09 eV, which is within this method's error, so it may not be stable at all. Each charge's spin was chosen at a k-point that splits degenerate levels, and in PBEsol unless another came close there, so a higher one may be the true one. Only its likeliest places were calculated, so a lower one may have been missed. Only the nearest neighbours are listed, so longer bonds may be left out.", "The remaining notes are on the crystal's structure and ground state.", "Another structure of this formula, one from Alexandria in space group I-42d, lies 30 meV per atom below the crystal.", "At its size, the gap in r²SCAN is typically 20 to 40% too narrow, by our tests, and can be under half the real one."]}, "run_times": {"this_property": ["Our DFT code, r²SCAN single point (4 atoms, 108 k-points): 6 s on 4 vCPUs (AMD EPYC).", "Our DFT code, HSE06 single point with band energies (4 atoms, 196 k-points, bands at 1 k-point): 26 s on 16 vCPUs (AMD EPYC).", "Our DFT code, r²SCAN single point with band energies (4 atoms, 196 k-points, bands at 4 k-points): 5 s on 4 vCPUs (AMD EPYC).", "Our DFT code, r²SCAN DFPT Γ-point phonons, permittivity and Born charges with their ground state (4 atoms, 256 k-points, 864-point k-mesh for the density and further k-points of its own for the field's response): 25 s on 16 vCPUs (AMD EPYC).", "pydefect, finite-size charge corrections, 13 runs: 2 to 3 s each on 4 vCPUs, summing to 34 s.", "Its runs, timed or not, include those on the perfect crystal, and any on an element, but not those behind its hull of competing phases."]}}